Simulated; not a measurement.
{"property": "core-level binding energies and their shifts (XPS)", "surface": "bare NiAl(110)", "species": "AlEt3 (triethylaluminium), adsorbed whole. Its Al is bonded to 1 Al and 2 Ni of the surface; 1 of its C is bonded to 1 Al of the surface.", "structure_from": "r²SCAN+rVV10 in our DFT code relaxed it, after a search with a learned potential. It's the lowest structure found in which the adsorbate stays whole, and its reactions, which may lead lower, weren't searched for. In that functional it lies at -1.36 eV from the clean slab and the free adsorbate.", "series": ["Core levels after adsorption of compounds of Al on bare NiAl(110), changing the ligands", "Core levels after adsorption of AlEt3 on bare silicides and aluminides, changing the compound"], "slab": "The slab was cut from the bulk crystal, with 4 atomic layers. The lowest 2 are held at the bulk's places. Here its cell has 32 Ni, 33 Al, 6 C and 15 H in all, on 0.92 nm², which makes 1.08 of the added species per nm².", "definition": "A binding energy is the energy that takes one electron out of that atom's core shell, with the other electrons relaxed and the nuclei held, as in the main line of an X-ray photoelectron spectrum (XPS). It counts from the Fermi level. For a shift from a gas, the clean face's work function is added. A shift is this line less the other, so that a positive one is a higher binding energy. Its initial-state part is the change in the depth of the shell's Kohn–Sham level without a hole, and its final-state part is the rest, which is negative where the hole is better screened. Satellites, multiplets and vibrations are left out.", "method": "Plane-wave PAW DFT in VASP 6.6.1, in r²SCAN, RPBE and PBEsol, all on that one structure, with a cutoff of 450 eV, real-space projectors, Gaussian smearing of 0.15 eV, a Γ-centred 3×3 mesh, and the Coulomb kernel cut off across the vacuum. The PAW files are Ni, Al_GW, C and H. Each energy is the difference of two self-consistent total energies, with and without the hole (ΔSCF). The hole is spherical and has no spin, and the rest of the core is frozen. The runs have no spin. The electron goes to the Fermi level. Our own classical correction, for a charge and its mirror image with the calculated dipole, takes out the repulsion of the hole's periodic images. Charges are Bader's, from critic2, and count the hole's own. They're only a rough guide to a shift, since a hole makes its atom's basin swell, and the border between two atoms of one element moves easily. So a species' gain of Bader electrons overstates what the hole draws from the slab, most of all where its atom is bonded to the surface. A bond here is a distance within about 0.4 Å of the sum of two covalent radii.", "scale": "The calculation gives only differences, so each functional is made to match one measured line of each element, which no shift depends on: Al 2p3/2 at 72.7 eV from the Fermi level in aluminium (as given by Preobrajenski et al., 2021); C 1s at 290.84 eV in CH4 gas (as given by Wang and Chong, 2025); Ni 2p3/2 at 852.8 eV from the Fermi level in NiAl (as given by Hsu et al., 1988).", "known_errors": "Our lab check was on faces of metals, clean and with atoms or small molecules. r²SCAN missed 19 measured shifts of the substrate's own top atoms by 0.07 eV on average, or 20% of their mean size (RPBE by 0.06 eV and PBEsol by 0.06 eV), and by 0.1 at most, and had the right sign in 15 of the 15 of 0.2 eV or more. It missed 34 binding energies by 0.20 eV on average, or 0.05% (RPBE by 0.26 eV and PBEsol by 0.27 eV), and by 0.7 at most. In a change of those from one species or surface to another it missed by 0.29 eV, or 23% of the changes' mean size. That met our own marks. It had no case like this one, with such a species on this sort of substrate, so these values' errors may be larger. The scale of Al is set in a metallic crystal, and carries over to other materials less well. On such scales r²SCAN's binding energies of gases were off from measurements by -0.1 to +0.1 eV for Sn, -1.2 to -0.3 eV for Ti, -1.1 to -0.3 eV for Cr, +0.3 to +0.4 eV for Fe and +0.2 to +0.9 eV for Co (at most 0.3%), and no other element was tested. A distance between such a line and another element's has that error too, and shifts between like compounds should be surer. On the molecules by which we chose the PAW files, r²SCAN's shifts differed on average from those of all-electron PySCF, whose whole core relaxes, by 0.15 eV for Al (6%; 6 molecules; 0.09 eV in the final-state part alone), 0.05 eV for C (1%; 10 molecules; 0.03 eV in the final-state part alone) and 0.08 eV for Ni (8%; 3 molecules; 0.23 eV in the final-state part alone). In tests on Al, Cu or Ru, a line moved by 0.02 eV on average and 0.07 at most with the holes twice as far apart, at the same coverage (6 holes, in PBEsol); by 0.01 eV on average and 0.02 at most with a finer k-mesh (6 holes, in PBEsol); by 0.04 eV on average and 0.14 at most with a cutoff of 600 eV and exact projectors (6 holes, in r²SCAN). At the top of a tall species the holes' distance moved one by 0.11 eV. No thicker slab of a metal was tested. No shift of a surface species from a free molecule was checked against measurements, and such a one also has the error of the face's vacuum level. The lines are for this coverage, and include the field of the species in the other cells. In three PBEsol tests outside metals, a quarter of the coverage moved a line by 0.14 to 0.37 eV, or 14 to 27% of the species' change to the vacuum level. A line also depends on its structure: bonds 0.02 Å shorter moved one molecule's Hf 4f by 0.22 eV.", "substrate": {"about": "Its own lines are of a hole in a supercell of 128 atoms of the bulk crystal, at the slab's calculated lattice. The scales' crystals have lattices of their own, so even a pure metal's line can differ a little from the one that sets its scale.", "binding_energy_eV": {"Ni 2p3/2": {"r²SCAN": 852.87, "RPBE": 852.87, "PBEsol": 852.87}, "Al 2p3/2": {"r²SCAN": 72.42, "RPBE": 72.48, "PBEsol": 72.46}}, "clean_face's_work_function_eV": {"r²SCAN": 4.83, "RPBE": 4.62, "PBEsol": 4.81}, "work_function_with_the_species_in_r²SCAN_eV": 4.52}, "lines": [{"line": "Al 2p3/2", "atom": "Al1", "which_is": "Al in AlEt3, bonded to 3 C, and to 2 Ni and Al of the surface", "atoms_like_it_with_itself": 1, "bond_lengths_ang": {"C": [2.0, 2.01, 2.23], "surface Ni": [2.66, 2.69], "surface Al": [2.7]}, "height_over_the_clean_face's_outermost_heavy_atom_ang": 2.1, "binding_energy_eV": {"r²SCAN": 72.28, "RPBE": 72.36, "PBEsol": 72.31}, "shifts": [{"from": "the substrate's own line", "eV": {"r²SCAN": -0.14, "RPBE": -0.12, "PBEsol": -0.14}, "initial-state_part_in_r²SCAN_eV": -0.66, "final-state_part_in_r²SCAN_eV": 0.52}, {"from": "free AlEt3's Al bonded to 3 C", "eV": {"r²SCAN": -1.79, "RPBE": -1.87, "PBEsol": -1.75}, "initial-state_part_in_r²SCAN_eV": 0.83, "final-state_part_in_r²SCAN_eV": -2.62}], "in_r²SCAN": {"bader_charge_without_and_with_the_hole_e": [2.05, 1.44], "species'_gain_of_bader_electrons_with_the_hole": 1.15, "correction_for_the_hole's_images_already_included_eV": -0.03}}, {"line": "C 1s", "atom": "C2", "which_is": "C in AlEt3, bonded to 2 H, C and Al, and to Al of the surface", "atoms_like_it_with_itself": 1, "bond_lengths_ang": {"H": [1.1, 1.11], "C": [1.53], "Al": [2.23], "surface Al": [2.19]}, "height_over_the_clean_face's_outermost_heavy_atom_ang": 2.5, "binding_energy_eV": {"r²SCAN": 283.5, "RPBE": 283.58, "PBEsol": 283.67}, "shifts": [{"from": "free AlEt3's C bonded to 2 H, C and Al", "eV": {"r²SCAN": -1.03, "RPBE": -1.14, "PBEsol": -1.0}, "initial-state_part_in_r²SCAN_eV": 1.56, "final-state_part_in_r²SCAN_eV": -2.59}], "in_r²SCAN": {"bader_charge_without_and_with_the_hole_e": [-0.82, -1.4], "species'_gain_of_bader_electrons_with_the_hole": 0.52, "correction_for_the_hole's_images_already_included_eV": -0.04}}, {"line": "C 1s", "atom": "C3", "which_is": "C in AlEt3, bonded to 2 H, C and Al", "atoms_like_it_with_itself": 2, "bond_lengths_ang": {"H": [1.09, 1.1], "C": [1.53], "Al": [2.0]}, "height_over_the_clean_face's_outermost_heavy_atom_ang": 3.2, "binding_energy_eV": {"r²SCAN": 282.87, "RPBE": 282.97, "PBEsol": 283.05}, "shifts": [{"from": "free AlEt3's C bonded to 2 H, C and Al", "eV": {"r²SCAN": -1.67, "RPBE": -1.74, "PBEsol": -1.61}, "initial-state_part_in_r²SCAN_eV": 0.43, "final-state_part_in_r²SCAN_eV": -2.1}], "in_r²SCAN": {"bader_charge_without_and_with_the_hole_e": [-0.65, -1.3], "species'_gain_of_bader_electrons_with_the_hole": 0.52, "correction_for_the_hole's_images_already_included_eV": -0.1}}, {"line": "C 1s", "atom": "C4", "which_is": "C in AlEt3, bonded to 3 H and C", "atoms_like_it_with_itself": 3, "bond_lengths_ang": {"H": [1.09, 1.09, 1.09], "C": [1.53]}, "height_over_the_clean_face's_outermost_heavy_atom_ang": 4.6, "doubt": "With a hole in every cell the work function is under 2 eV, so the species probably draws too many electrons. In one such test, putting the holes twice as far apart cut those by 30%, and the line by 0.11 eV. The hole draws much of an electron from the slab, although it lies over 4 Å above the surface. That state may be weak in a spectrum, whose main line would then lie higher.", "binding_energy_eV": {"r²SCAN": 284.39, "RPBE": 284.52, "PBEsol": 284.49}, "shifts": [{"from": "free AlEt3's C bonded to 3 H and C", "eV": {"r²SCAN": -1.13, "RPBE": -1.16, "PBEsol": -1.07}, "initial-state_part_in_r²SCAN_eV": 0.46, "final-state_part_in_r²SCAN_eV": -1.59}], "in_r²SCAN": {"bader_charge_without_and_with_the_hole_e": [0.03, -1.05], "species'_gain_of_bader_electrons_with_the_hole": 0.51, "range_of_the_like_atoms'_initial-state_shifts_from_this_one_eV": [-0.06, 0.31], "correction_for_the_hole's_images_already_included_eV": -0.34}}, {"line": "Al 2p3/2", "atom": "Al5", "which_is": "surface Al bonded to 6 Ni and 2 Al, and to C and Al of the species", "atoms_like_it_with_itself": 1, "bond_lengths_ang": {"Ni": [2.49, 2.5, 2.54, 2.54, 2.75, 2.75], "Al": [2.89, 2.89], "species C": [2.19], "species Al": [2.7]}, "height_over_the_clean_face's_outermost_heavy_atom_ang": 0.3, "binding_energy_eV": {"r²SCAN": 72.62, "RPBE": 72.68, "PBEsol": 72.66}, "shifts": [{"from": "the substrate's own line", "eV": {"r²SCAN": 0.19, "RPBE": 0.2, "PBEsol": 0.2}, "initial-state_part_in_r²SCAN_eV": 0.27, "final-state_part_in_r²SCAN_eV": -0.08}], "in_r²SCAN": {"bader_charge_without_and_with_the_hole_e": [1.76, 0.24], "correction_for_the_hole's_images_already_included_eV": 0.0}}, {"line": "Ni 2p3/2", "atom": "Ni6", "which_is": "surface Ni bonded to 6 Al and 4 Ni, and to Al of the species", "atoms_like_it_with_itself": 2, "bond_lengths_ang": {"Al": [2.37, 2.43, 2.47, 2.51, 2.52, 2.54], "Ni": [2.71, 2.78, 2.81, 2.94], "species Al": [2.69]}, "height_over_the_clean_face's_outermost_heavy_atom_ang": -0.2, "binding_energy_eV": {"r²SCAN": 852.64, "RPBE": 852.63, "PBEsol": 852.62}, "shifts": [{"from": "the substrate's own line", "eV": {"r²SCAN": -0.23, "RPBE": -0.24, "PBEsol": -0.25}, "initial-state_part_in_r²SCAN_eV": -0.22, "final-state_part_in_r²SCAN_eV": -0.01}], "in_r²SCAN": {"bader_charge_without_and_with_the_hole_e": [-1.71, -0.85], "correction_for_the_hole's_images_already_included_eV": 0.0}}], "agreement_of_the_functionals": {"shifts_whose_sign_they_agree_on": 7, "shifts_whose_sign_they_disagree_on": 0, "their_mean_span": "0.08 eV, or 9% of the shifts' mean size"}, "clean_face's_top_atoms'_binding_energies_in_r²SCAN_eV": ["Al bonded to 6 Ni and 4 Al, 0.0 Å deep: 72.25", "Ni bonded to 6 Al and 4 Ni, 0.2 Å deep: 852.50", "Al bonded to 8 Ni and 6 Al, 2.1 Å deep: 72.27", "Ni bonded to 8 Al and 6 Ni, 2.1 Å deep: 852.83"], "structure": {"about": "In Å, with z along the outward normal. The atoms with lines are numbered, and the rest of the species and the slab's nearest atoms follow.", "cell_ang": [[11.43, 0.0, 0.0], [-5.715, 8.082, 0.0], [0.0, 0.0, 22.0]], "atoms": ["Al1 0.00 0.00 0.00", "C2 0.12 2.20 0.33", "C3 -1.63 -0.45 1.07", "C4 1.58 -0.50 2.45", "Al5 0.03 1.97 -1.84", "Ni6 1.39 -0.12 -2.31", "C -1.76 -1.93 1.40", "H -2.57 -2.13 2.11", "H -1.96 -2.54 0.51", "H -0.84 -2.34 1.84", "H -1.48 0.12 2.00", "H -2.56 -0.07 0.64", "C 1.60 -0.77 0.94", "H 0.65 -0.85 2.92", "H 2.41 -0.99 2.96", "H 1.67 0.57 2.68", "H 2.54 -0.42 0.51", "H 1.59 -1.85 0.76", "C -1.11 2.92 0.90", "H -1.98 2.26 0.95", "H -0.91 3.31 1.90", "H -1.39 3.77 0.26", "H 0.60 1.62 1.14", "H 0.92 2.93 0.13", "Al 0.03 -0.12 -4.26", "Al 2.88 -0.11 -4.23", "Al 0.03 -2.18 -2.18", "Ni -1.42 3.93 -2.36", "Ni 1.49 3.94 -2.37", "Al 2.89 -2.13 -2.17", "Al 2.90 1.89 -2.18", "Ni -1.32 -0.13 -2.30", "Ni -1.36 1.90 -4.22", "Ni 1.42 1.91 -4.21", "Ni 1.46 -2.13 -4.27", "Al 2.89 5.95 -2.17", "Al -2.84 1.89 -2.17", "Ni 4.32 -0.12 -2.34", "Al 0.03 3.94 -4.24", "Ni -1.41 -4.17 -2.35", "Ni -4.26 -0.12 -2.34", "Al 5.75 -2.14 -2.15"]}, "run_times": ["the ground state of a slab in VASP, in PBEsol and then RPBE and then r²SCAN (86 atoms): 1,393 s on 16 vCPUs (Intel Xeon).", "a core hole of a slab in VASP, in PBEsol and then RPBE and then r²SCAN, 6 runs (86 atoms): 773 to 1,303 s each on 16 vCPUs (AMD EPYC, Intel Xeon)."]}